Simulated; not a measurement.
{"formula": "Au2HfBr6", "space_group": "C2/c", "property": "Mössbauer parameters", "of": {"nucleus": "197Au"}, "method": {"name": "r²SCAN+rVV10", "program": "dft", "known_error": "Those of linear gold(I) were 11 to 38% too small, and those of square-planar gold(III) up to 1.9 mm/s off, most of all where the measured one is near zero."}, "notes": ["Spin–orbit coupling is left out, which can move the gradients at and beside Au and Hf. In our tests it moved some heavy elements' by next to nothing, and Bi's in Bi₂Se₃ by over half.", "The remaining notes are on the crystal's structure and ground state.", "In our tests on compounds of Rh, Ir, Pd, Pt or Au with oxygen or a halogen, the gap in r²SCAN+rVV10 was typically 30 to 50% narrower than HSE06's, which may itself be too wide.", "With spin–orbit coupling a gap in r²SCAN+rVV10 is usually too narrow, so it needn't be nearer the real one than the gap without."], "caution": "The crystal's structure or ground state is in some doubt; see the notes after the results.", "values": {"sites": {"Au": {"isomer_shift_mm_per_s": null, "quadrupole_splitting_mm_per_s": -3.26, "Vzz_1e21_V_per_m2": -30.4, "asymmetry": 0.26, "Vzz_axis": "towards a neighbouring Br"}}}, "structure": {"cell": {"a": 13.046, "b": 13.26, "c": 6.392, "beta": 94.43}, "sites": [["Au", "8f", 0.1127, 0.0018, 0.3315], ["Hf", "4e", 0, 0.4056, 0.25], ["Br", "8f", 0.1143, 0.4353, 0.6006], ["Br", "8f", 0.1217, 0.2862, 0.1074], ["Br", "8f", 0.1234, 0.1384, 0.5874]], "relaxed_in": "r²SCAN+rVV10", "starting_structure": "a calculated one from the Alexandria database"}, "ground_state": {"method": "r²SCAN+rVV10", "program": "dft", "energy_above_hull_meV_per_atom": 44, "magnetic_order": "none"}, "notes_on_the_results": {"notes": ["The parameters are for atoms at rest. Velocities are for the γ ray of 77.3 keV. The splitting has the sign of eQVzz, for the ground level's tabulated quadrupole moment Q of +547 mb (Stone, IAEA, INDC(NDS)-0833, 2021).", "At Au the isomer shift comes out as −0.50 mm/s.", "By Löwdin's projections in the DFT code, Au's d orbitals hold 9.76 electrons, and dxy + dx²−y² − (dxz + dyz)/2 − dz² is +0.20, with z along the axis of Vzz. These counts move charge from anions to cations, so they compare only between sites with like neighbours, and to about 0.03 electron. A positive imbalance makes Vzz more positive, but uneven p orbitals, which aren't counted, often outweigh it.", "The isomer shift is against a source in Pt, from the density at the nucleus by a straight line that is fitted to the measured shifts of 12 sites. It misses those by nearly a fifth of their range, so the shift isn't given as a value.", "The remaining notes are on the crystal's structure and ground state.", "The crystal's relaxation moved far from the starting structure."]}, "run_times": {"this_property": ["r²SCAN+rVV10 single point with electric field gradients (18 atoms, 72 k-points): 63 s on 4 vCPUs (Intel Xeon).", "r²SCAN+rVV10 single point (18 atoms, 72 k-points): 11 s on 16 vCPUs (AMD EPYC).", "Together these used 7.1 vCPU-minutes."]}}